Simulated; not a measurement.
{"formula": "Y4AlTe", "space_group": "Pnma", "property": "relaxed structure and formation energy", "method": {"name": "r²SCAN", "program": "dft", "known_error": "On alloys and other crystals with few anions or none in our tests, it missed measured formation enthalpies by 0.05 eV per atom and volumes by 1.5% on average. Its competing phases and elements may have used any of our builds. Put on one zero, their energies agreed within 0.13 meV per atom in nine of ten, but about one magnetic run in fifty ended in another state."}, "notes": ["DFT took every step of the relaxation. No distortion of lower symmetry was looked for, except any that an order of spins or orbitals brings, so the crystal may be unstable against one.", "The values with spin–orbit coupling rest on a further run, with no atom moved and the spins started along c. All the others leave it out.", "The hull is built from a list of measured and predicted phases of these elements, in the same method. Most of those were relaxed by a learned potential and then loosely by DFT, which in a few left the potential's cell as it was.", "In our tests the cohesive energies of 22 transition metals missed by 0.4 eV per atom on average, and a compound carries its elements' errors in proportion.", "The states at the Fermi level are averaged over about 0.1 eV.", "A label such as Y1 counts that element's sites, in the structure's order.", "The formation energy is relative to hcp Y (ferromagnetic in r²SCAN, unlike the real metal; the moments lower that metal by about 40 meV per Y atom), fcc Al and trigonal Te.", "Our list of phases has no other structure of this formula, so none was compared."], "caution": "Some of these results are doubtful; see the notes after them.", "values": {"formation_energy_eV_per_atom": -0.642, "energy_above_hull_meV_per_atom": 79, "cohesive_energy_eV_per_atom": 4.37, "band_gap_eV": 0.0, "states_at_fermi_level_per_eV_per_atom": 0.7, "unenhanced_sommerfeld_coefficient_mJ_per_K2_per_mol_of_atoms": 1.64, "density_g_per_cm3": 4.83, "volume_Å3_per_atom": 29.23, "magnetic_order": "ferromagnetic", "kind_of_order_is_decided_in_this_method": false, "net_moment_μB_per_formula_unit": 0.36, "formation_energy_with_spin_orbit_eV_per_atom": -0.639, "band_gap_with_spin_orbit_eV": 0.0, "states_at_fermi_level_with_spin_orbit_per_eV_per_atom": 0.7, "dimensions_of_bonding": 3, "is_polar": false, "nearest_neighbours_Å": {"Y–Al": 3.02, "Y–Te": 3.11}, "neighbours": {"Y1": "3 Al (2 at 3.02 and 1 at 3.26 Å), 1 Te at 3.15 Å and 8 Y at 3.44 to 3.79 Å", "Y2": "1 Al at 3.12 Å, 4 Te (2 at 3.16 and 2 at 3.17 Å) and 8 Y at 3.70 to 4.04 Å", "Y3": "2 Al at 3.06 Å, 2 Te at 3.11 and 3.17 Å and 8 Y at 3.54 to 3.96 Å", "Y4": "3 Al (1 at 3.20 and 2 at 3.23 Å) and 8 Y at 3.32 to 3.65 Å", "Al": "9 Y at 3.02 to 3.26 Å", "Te": "7 Y at 3.11 to 3.17 Å"}, "lowest_mixture_of_other_formulas": [{"formula": "Y5Al2Te2", "space_group": "Cmce", "share_of_atoms": 0.75, "formation_energy_eV_per_atom": -0.961, "structure_is_from": "Alexandria"}, {"formula": "Y", "share_of_atoms": 0.25}], "energy_above_that_mixture_meV_per_atom": 79, "lower_form_from_a_second_start": {"space_group": "Pnma", "cell": {"a": 8.209, "b": 4.427, "c": 18.711}, "sites": [["Y", "4c", -0.0096, 0.25, 0.0657], ["Y", "4c", 0.058, 0.25, 0.7877], ["Y", "4c", 0.12, 0.25, 0.3495], ["Y", "4c", 0.1501, 0.25, 0.5533], ["Al", "4c", 0.2592, 0.25, 0.9425], ["Te", "4c", 0.2456, 0.25, 0.1904]]}}, "structure": {"cell": {"a": 7.478, "b": 4.566, "c": 20.548}, "sites": [["Y", "4c", 0.0374, 0.25, 0.0723], ["Y", "4c", 0.08, 0.25, 0.7873], ["Y", "4c", 0.0838, 0.25, 0.3582], ["Y", "4c", 0.1392, 0.25, 0.5295], ["Al", "4c", 0.2265, 0.25, 0.9295], ["Te", "4c", 0.2145, 0.25, 0.2115]], "relaxed_in": "r²SCAN", "before_relaxation": {"source": "a calculated one from the Alexandria database", "space_group": "Pnma", "cell": {"a": 7.475, "b": 4.584, "c": 20.412}, "sites": [["Y", "4c", 0.0339, 0.25, 0.0723], ["Y", "4c", 0.0786, 0.25, 0.7869], ["Y", "4c", 0.0865, 0.25, 0.359], ["Y", "4c", 0.1419, 0.25, 0.5315], ["Al", "4c", 0.2271, 0.25, 0.9307], ["Te", "4c", 0.2156, 0.25, 0.211]]}}, "notes_on_the_results": {"notes": ["A second start reached a lower form with another magnetic state, so the kind of order isn't decided.", "Through its 1 Te, Y1 shares corners with 6 Y (Y–Te–Y 73 to 137°). Through its 4 Te, Y2 shares edges with 6 Y, and corners with 12 Y (Y–Te–Y 71 to 149°). Through its 2 Te, Y3 shares edges with 2 Y, and corners with 8 Y (Y–Te–Y 71 to 137°). That count leaves out Al.", "Started from a learned potential's guess instead, DFT relaxes the crystal into another form, with space group Pnma and 28.33 Å³ per atom, which is 18 meV per atom lower, and which the energy above the hull doesn't count. That form is antiferromagnetic, with moments of up to 0.24 μB within atomic spheres.", "Neighbours in that form: Y1 has 3 Al (2 at 3.02 and 1 at 3.19 Å), 1 Te at 3.14 Å and 8 Y at 3.31 to 3.70 Å. Y2 has 4 Te (2 at 3.29 and 2 at 3.36 Å), 1 Al at 3.34 Å and 6 Y (2 at 3.55, 2 at 3.64 and 2 at 3.69 Å). Y3 has 2 Al at 2.99 Å, 2 Te at 3.15 and 3.16 Å and 7 Y at 3.43 to 3.69 Å. Y4 has 3 Al (2 at 3.12 and 1 at 3.21 Å), 2 Te at 3.50 Å and 8 Y at 3.57 to 3.87 Å. Al has 9 Y at 2.99 to 3.34 Å. Te has 9 Y at 3.14 to 3.50 Å.", "The other values and the later notes are of the crystal, and not of that form.", "The magnetic order is undecided, since the lowest states are too close to rank with confidence. DFT often gives a metal weak moments that the real one lacks, so this one's may not be real."]}, "run_times": {"relaxation_and_ground_state": ["The learned potential PET-MAD, first guess at the structure, which DFT may not use (24 atoms): 9 s on 4 vCPUs (Intel Xeon).", "r²SCAN single point, 4 runs (24 atoms): from 22 s (48 k-points, light settings) to 85 s (18 k-points, spin-polarised) on 4 vCPUs (Intel Xeon), summing to 3.5 min.", "r²SCAN single point, 72 runs: from 11 s (24 atoms, 140 k-points) to 10 min (24 atoms, 140 k-points, spin-polarised) on 16 vCPUs, summing to 87 min.", "r²SCAN relaxation, 3 runs (24 atoms, spin-polarised): from 73 s (24 k-points, 4 steps) to 6.0 min (64 k-points, 15 steps) on 16 vCPUs (Intel Xeon), summing to 9.9 min.", "r²SCAN single point with band energies (24 atoms, 144 k-points, bands at 93 k-points, spin-polarised): 2.5 min on 16 vCPUs (Intel Xeon).", "r²SCAN single point with density of states (24 atoms, 30 k-points, 240-point k-mesh for the density of states, spin-polarised): 64 s on 16 vCPUs (Intel Xeon).", "r²SCAN+SOC single point with density of states (24 atoms, 30 k-points, 240-point k-mesh for the density of states): 6.2 min on 16 vCPUs (Intel Xeon).", "Together these used 29 vCPU-hours."]}}